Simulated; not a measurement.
{"formula": "Sc2CrMn3", "space_group": "P6_3/mmc", "property": "magnetocrystalline anisotropy and orbital moments", "method": {"name": "r²SCAN with spin–orbit coupling, in the projected form, by second variation, summed by tetrahedra, without the spins' canting", "program": "dft", "known_error": "On 20 ferromagnetic metals in our tests, given their measured structures and orders, it had the measured easy direction for 16 and the anisotropy constant within a factor of two for 10, but another order can reverse its sign. r²SCAN has no unique form for spins that can tilt. On 60 random magnets with small cells, in the DFT code but with smearing, older PAW data and coarser k-meshes, the spin–orbit part in its multicollinear form, which we trust less, differed from the projected form's by a median of 21%, and had the other sign for 6."}, "notes": ["The anisotropy is for 0 K, and includes the dipolar energy. We haven't tested the orbital moments against measurements.", "The remaining notes are on the crystal's structure and ground state.", "r²SCAN puts the magnetic metals Cr, Fe and Co too low in energy beside many of their compounds, so one that has been made can seem unstable, most of all where that element is among its competing phases.", "r²SCAN can give a metal moments that are too large, or that the real one lacks, and can choose the wrong order.", "r²SCAN's large moments on Mn made several metals' volumes over 5% too large in our tests."], "caution": "The crystal's structure or ground state is in some doubt; see the notes after the results.", "structure": {"cell": {"a": 5.285, "c": 8.587}, "sites": [["Sc", "4f", "1/3", "2/3", 0.0703], ["Cr", "2a", 0, 0, 0], ["Mn", "6h", 0.83, 0.66, 0.25]], "relaxed_in": "r²SCAN", "starting_structure": "a calculated one from the Alexandria database"}, "values": {"anisotropy_constant_MJ_per_m3": 0.38, "anisotropy_energy_meV_per_magnetic_atom": 0.062, "easy_axis": "a", "hard_axis": "c", "direction_is_clear_of_the_k_point_error": true, "orbital_moments_μB": {"spins along a": {"Sc": -0.002, "Cr": -0.016, "Mn": 0.007}, "spins along [120]": {"Sc": -0.002, "Cr": -0.015, "Mn": 0.01}}}, "ground_state": {"method": "r²SCAN", "program": "dft", "energy_above_hull_meV_per_atom": 7, "magnetic_order": "antiferromagnetic"}, "notes_on_the_results": {"notes": ["In the calculated order, spins are opposed in 2/3 of the Mn–Mn pairs at 2.59 Å and in all of the Cr–Mn pairs at 2.65 Å. The real crystal's pattern can be another.", "Spin–orbit coupling is added to the collinear state by second variation. In r²SCAN the spin moments within atomic spheres are Cr ±3.16; Mn ±3.52 and ±3.44 μB. The magnetic atoms are taken to be those of Cr and Mn.", "The easiest direction is a. Spins along [120] cost 0.062 meV per magnetic atom more, and along c, the hardest, 0.116. The barrier between the first two is K = 0.381 MJ/m³, to within about 0.008 from the k-points and how they are summed. The order has less symmetry than the crystal, and this is for the domain whose spins are reversed by the shortest step along [110] and kept by that along a.", "In meV per magnetic atom, the energy along [120] less that along a is made of −0.001 from spin–orbit coupling in second variation with smearing, −0.003 from removing the smearing and +0.065 from the dipolar fields between the atoms (without a sample's shape). Half the change in each element's spin–orbit energy is Sc +0.004, Cr −0.001, Mn −0.004. That splits what two elements cause together equally between them, and would add up to the first part if second order were exact. The shares leave out what removing the smearing adds, so they are at best a rough guide to which element causes the anisotropy.", "Orbital moments are means over a site's atoms, projected on orthogonalised (Löwdin) atomic orbitals, in second variation, and positive where parallel to the atom's spin.", "The dipolar part is summed over the spin density of the run without spin–orbit coupling. It leaves out each atom's field on itself, taking an atom to be all the points that lie nearest to it. With touching spheres as the atoms, it would be +0.068 meV per magnetic atom, in place of +0.065.", "In its projected form, r²SCAN sees the spin density only along the direction that is being tested, so a tilt of the spins away from that direction has no exchange field. Symmetry lets the spins cant when they lie along some of these directions. The projected form leaves out the energy of that canting, which can exceed the whole anisotropy, and reverse its sign.", "The finest k-mesh has 864 points. The directions' energies are summed on it by tetrahedra, which have no smearing but converge more slowly with the k-mesh. The density, the spin and orbital moments and the elements' shares have a Gaussian smearing of 0.1 eV. The PAW data and the cutoff, of 528 eV, are the defaults of the DFT code.", "The remaining notes are on the crystal's structure and ground state.", "A non-collinear magnetic order, of which none was calculated, is likely to be lower.", "In its magnetic order, a distortion strains the crystal by up to 0.6% and shifts atoms by up to 0.09 Å, which is averaged out in the structure that is given."]}, "run_times": {"this_property": ["r²SCAN single point (24 atoms, 108 k-points, spin-polarised): 37 s on 8 vCPUs (Intel Xeon).", "NumPy and SciPy, dipolar sum over the spin density: 9 s on 8 vCPUs (Intel Xeon).", "r²SCAN single point with force-theorem magnetic anisotropy, continued from the converged state (24 atoms, 108 k-points, 864-point k-mesh for the non-self-consistent bands, spin-polarised): 9.1 min on 8 vCPUs (Intel Xeon).", "Together these used 79 vCPU-minutes."]}}